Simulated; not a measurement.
{"property": "formation energy and charge levels of a defect in a 2D semiconductor or insulator", "host": "monolayer MoSe₂ (2H)", "formula": "MoSe2", "defect": "Sb on a site of Mo beside an adatom of H", "symbol": "Sb_Mo–H_ad", "series": ["Atoms on a site of Mo, beside an adatom of H, in monolayer MoSe₂, with what is put in changing", "Monolayers with Sb on the site of a cation beside H as an adatom, with the host changing"], "method": "Plane-wave PAW DFT in our DFT code, on a free-standing monolayer that repeats only in its plane, with no symmetry and no vibrations. r²SCAN+rVV10 made 112 rough relaxations in a cell of 48 sites at one k-point, from different sites, remade bonds, random moves and net spins, and from the lowest neutral shapes among 120 relaxations in a learned potential. The search had no starts from the learned potential PET-MAD. In 3,051 other cases its starts gave a neutral form over 0.1 eV (4% of a typical gap) below the other first starts' in 1.0%, and such a form of another defect in 2.4%. That test covered only neutral states. r²SCAN+rVV10 relaxed the lowest few at each charge in the main cell of 108 sites at Γ, and HSE06, which has no dispersion here, relaxed the lowest few of those, and each charge's shape at the next. r²SCAN+rVV10 also tried HSE06's lowest. rev-vdW-DF2 relaxed only r²SCAN+rVV10's lowest, or failing that HSE06's. Each of these three functionals has its own lattice, which is held. Forces were brought under 0.025 eV/Å. The charges from −2 to +2 were tried. The screened hybrid is a single point on HSE06's structure. It is r²SCAN with a share of exact exchange that follows the sheet's calculated screening, from 6% at short range to 100% at long range. Spin–orbit coupling is only in the values that name it, which are single points with any moment along the normal. Each listed charge's lowest state in the main cell was tested by our DFT code's search for lower electronic states. A charged cell is corrected to a lone defect by our own form of the dielectric-slab correction (after Komsa and others, Phys. Rev. X 4, 031044), with r²SCAN+rVV10's static polarisabilities and the far atoms' potentials.", "lab_check_and_known_error": "This kind missed its lab check for levels, sites and ionisation energies, and passed it for the type of doping. The levels were measured by tunnelling in Mo and W dichalcogenides on substrates, while these sheets are free, and are themselves uncertain by 0.1 to 0.35 eV. With spin–orbit shifts added, HSE06's one-electron levels missed 21 measured depths by 0.30 eV on average (14% of the gap, against a mark of 10%), mostly by being shallower, and ordered 87% of clearly different pairs rightly. Its charge transition levels missed 12 by 0.29 eV (15%), the screened hybrid's by 0.27 (14%), and both ordered only 55% rightly. HSE06 had the measured type of doping in 24 of 26 cases, and the site, shape or spin in 10 of 14, some of them measured on thicker crystals, and two hosts' ionisation energies missed by 3% on average. Before doubtful measurements were set aside those were 25 of 29, 10 of 15 and, for three hosts, 6%. No formation energy was checked against a measurement. In r²SCAN+rVV10, and mostly in Mo and W dichalcogenides, a cell about twice as large moved formation energies and levels by 0.02 eV on average (under 1% of the mean energy or gap), though a shallow carrier's can move by 0.2. In that functional VASP repeated 49 formation energies to 0.02 eV on average (0.7% of their mean size), and 99 levels to under 0.01 eV (0.3% of the gap). In 59 cases from across this kind, a search with three times the starts found an HSE06 state that was over 0.1 eV lower (4% of a typical gap) at 10 of 195 charges, by up to 0.85 eV, though at none in a Mo or W dichalcogenide.", "definitions": "A defect counts as named while its guests stay near their sites and no other atom leaves its own by most of a bond. Other defects of the same atoms, such as swaps, weren't searched in full. Charge transition levels are thermodynamic, between the lowest shapes and spins found at each charge, and include the weakly screened energy of charging a sheet in vacuum. Of the band gaps, only the screened hybrid's and G₀W₀'s have that energy too, so a level just beyond another method's edge (a negative depth) can be inside a free sheet's gap. The screened hybrid's depths can be a few tenths of an eV too large, as its gap is mostly wider than G₀W₀'s and lacks spin–orbit coupling. A substrate or a dielectric would narrow the gap, and make donors and acceptors shallower. A carrier spreads over the cell if its mean weight on the outer half of the atoms is over 60% of that on all. A charge that is only such a carrier isn't counted, and a method that doesn't hold a charge has no value for its levels. A defect that is positive at mid-gap acts as a donor, and one that is negative as an acceptor, while a neutral one may still be a deep trap. There two charges are given where a level lies within 0.1 eV, and a neutral defect's spread carrier counts as given up. The screening length is 2π times the in-plane polarisability. One-electron levels are Kohn–Sham eigenvalues above that method's valence band, aligned by the far atoms with no charge correction. They're among the ten bands on either side of the last filled one, less those that spread over the cell. Without spin or spin–orbit coupling each holds two electrons. HSE06's solid reservoirs have r²SCAN+rVV10's cells, which are scaled to its own minimum unless they hold layers, chains or molecules. In a limit that is rich in one of the host's elements, the monolayer sets the other's, and no further compound is considered. A method in which the monolayer is unstable against its elements has no such limits. Heights count from the bent sheet, and nearest atoms are in Å from the defect's middle, with z along the normal. Moments are Hirshfeld's. A small v is a vacancy.", "notes": ["In HSE06 the level to the charge +2 lies well inside the valence band, and isn't listed.", "In the screened hybrid the charge -2 is stable over less than 0.15 eV, which is within the method's error."], "host_values": {"lattice_constants_Å": {"HSE06": [3.281], "r²SCAN+rVV10": [3.304], "rev-vdW-DF2": [3.304]}, "bonds_in_HSE06_Å": {"Mo–Se": [2.51]}, "band_gap_eV": {"HSE06": 1.98, "screened hybrid": 2.44, "r²SCAN+rVV10": 1.57, "rev-vdW-DF2": 1.49, "r²SCAN+rVV10 with spin–orbit coupling": 1.46, "G₀W₀ from r²SCAN, on HSE06's structure": 2.18}, "valence_band_from_the_vacuum_eV": {"HSE06": -5.72, "screened hybrid": -5.99, "r²SCAN+rVV10": -5.58, "rev-vdW-DF2": -5.53, "r²SCAN+rVV10 with spin–orbit coupling": -5.48}, "static_screening_length_in_r²SCAN+rVV10_Å": 49.5, "carriers_trapped_by_the_perfect_sheet": {"about": "In the same cells and methods, the sheet with no defect was searched for a pair of holes or of electrons that traps itself, from joined atoms and broken bonds, and in HSE06 for a single carrier, from a few distortions. A positive depth means that they are lower trapped than in the band, and a negative one that the state is metastable. No barrier to trapping was calculated, and none of this was checked against a measurement.", "states": [{"carriers": "an electron", "structure_in_HSE06": "No bond is made or broken. The largest moment is 0.53 μB, on Mo.", "transition": "(0/-1)", "below_the_conduction_band_eV": {"HSE06": -0.29, "screened hybrid": -0.07}}]}, "formation_energy_eV_per_formula_unit": {"HSE06": -2.31, "r²SCAN+rVV10": -2.05, "rev-vdW-DF2": -1.85}}, "formation_energy_when_neutral_eV": {"from solid Sb (R-3m), H₂ gas and bcc Mo": {"HSE06": 5.14, "r²SCAN+rVV10": 4.85, "rev-vdW-DF2": 4.77}, "on the two limits": "They are lower bounds, since a guest's own compounds with the host's elements may form first, which can raise them by several eV.", "Mo-rich, with Sb from solid Sb (R-3m) and H from H₂ gas": {"HSE06": 5.14, "r²SCAN+rVV10": 4.85, "rev-vdW-DF2": 4.77}, "Se-rich, with Sb from solid Sb (R-3m) and H from H₂ gas": {"HSE06": 2.84, "r²SCAN+rVV10": 2.8, "rev-vdW-DF2": 2.93}}, "energy_to_part_it_into_its_two_neutral_defects_eV": {"HSE06": 1.72, "r²SCAN+rVV10": 1.67, "rev-vdW-DF2": 1.64}, "charge_with_the_Fermi_level_at_mid_gap": {"HSE06": "0", "screened hybrid": "0", "r²SCAN+rVV10": "0", "rev-vdW-DF2": "0"}, "charges_stable_within_the_gap": {"HSE06": [1, 0, -1], "screened hybrid": [1, 0, -1, -2]}, "charge_transition_levels": [{"transition": "(+1/0)", "caution": "Some of these results are doubtful; see the notes after them.", "from_the_vacuum_eV": {"HSE06": -5.46, "screened hybrid": -5.46, "r²SCAN+rVV10": -5.47, "rev-vdW-DF2": -5.51, "r²SCAN+rVV10 with spin–orbit coupling": -5.46}, "above_the_valence_band_eV": {"HSE06": 0.26, "screened hybrid": 0.53, "r²SCAN+rVV10": 0.11, "rev-vdW-DF2": 0.02, "r²SCAN+rVV10 with spin–orbit coupling": 0.02}, "below_the_conduction_band_eV": {"HSE06": 1.72, "screened hybrid": 1.91, "r²SCAN+rVV10": 1.46, "rev-vdW-DF2": 1.47, "r²SCAN+rVV10 with spin–orbit coupling": 1.44}, "notes_on_the_results": {"caution": ["At the charge +1 the same atoms were 0.2 eV lower as another defect, in r²SCAN+rVV10's rough search, which isn't counted."]}}, {"transition": "(0/-1)", "caution": "Some of these results are doubtful; see the notes after them.", "from_the_vacuum_eV": {"HSE06": -4.18, "screened hybrid": -4.21, "r²SCAN+rVV10": -4.24, "rev-vdW-DF2": -4.35, "r²SCAN+rVV10 with spin–orbit coupling": -4.23}, "above_the_valence_band_eV": {"HSE06": 1.54, "screened hybrid": 1.77, "r²SCAN+rVV10": 1.34, "rev-vdW-DF2": 1.19, "r²SCAN+rVV10 with spin–orbit coupling": 1.25}, "below_the_conduction_band_eV": {"HSE06": 0.44, "screened hybrid": 0.66, "r²SCAN+rVV10": 0.23, "rev-vdW-DF2": 0.31, "r²SCAN+rVV10 with spin–orbit coupling": 0.22}, "notes_on_the_results": {"caution": ["At the charge -1 the same atoms were 0.2 eV lower as another defect, in r²SCAN+rVV10's rough search, which isn't counted."]}}, {"transition": "(-1/-2)", "caution": "Some of these results are doubtful; see the notes after them.", "from_the_vacuum_eV": {"HSE06": -3.56, "screened hybrid": -3.57, "r²SCAN+rVV10": -3.58, "rev-vdW-DF2": -3.7, "r²SCAN+rVV10 with spin–orbit coupling": -3.57}, "above_the_valence_band_eV": {"HSE06": 2.17, "screened hybrid": 2.42, "r²SCAN+rVV10": 2.0, "rev-vdW-DF2": 1.83, "r²SCAN+rVV10 with spin–orbit coupling": 1.91}, "below_the_conduction_band_eV": {"HSE06": -0.19, "screened hybrid": 0.02, "r²SCAN+rVV10": -0.43, "rev-vdW-DF2": -0.34, "r²SCAN+rVV10 with spin–orbit coupling": -0.45}, "notes_on_the_results": {"caution": ["In HSE06 and the screened hybrid the perfect sheet's own level for trapped electrons is deeper than this one or within 0.2 eV of it, so in this step the defect holds them little better, if at all. At the charge -1 the same atoms were 0.2 eV lower as another defect, in r²SCAN+rVV10's rough search, which isn't counted. At the charge -2 the same atoms were 0.2 eV lower as another defect, in r²SCAN+rVV10's rough search, which isn't counted."]}}], "agreement_of_the_methods": "HSE06, r²SCAN+rVV10 and rev-vdW-DF2 agree on the sign of the formation energy from the elements, and span 0.37 eV, or 7% of the largest. HSE06, screened hybrid, r²SCAN+rVV10 and rev-vdW-DF2 agree on its charge at mid-gap. From the vacuum, the 4 functionals' (+1/0) levels span 0.05 eV, or 3% of HSE06's gap. From the vacuum, the 4 functionals' (0/-1) levels span 0.17 eV, or 9% of HSE06's gap. From the vacuum, the 4 functionals' (-1/-2) levels span 0.14 eV, or 7% of HSE06's gap.", "states": [{"charge": 1, "method": "HSE06", "net_spin_μB": 1, "structure": "One Sb lies 0.26 Å along the normal and 0.60 Å sideways from a site of Mo, with 5 Se at 2.56 (×2), 2.60, 2.62 and 2.70 Å and 3 Mo at 2.89, 2.91 and 3.49 Å. From it, that site's other neighbours are 1 Se at 3.34 Å. One H lies 1.24 Å beyond the sheet's outer plane of atoms, leaning from its nearest atom, with 1 Se at 1.48 Å. The Sb and the H are 4.79 Å apart.", "largest_moments_μB": ["Mo 0.50", "Mo 0.30", "Mo 0.18", "Mo 0.09", "Mo -0.06"], "Bader_charges_e": ["Sb +1.00", "H -0.06"], "one_electron_levels_in_the_gap_eV": {"HSE06": ["0.13: up, filled, 70% on Mo, 29% on Se", "1.44: up, empty, 59% on Se, 30% on Mo, 11% on Sb", "1.58: up, empty, 66% on Mo, 31% on Se", "0.19: down, filled, 64% on Mo, 31% on Se", "0.84: down, empty, 67% on Mo, 30% on Se", "1.52: down, empty, 58% on Se, 32% on Mo, 9% on Sb"], "r²SCAN+rVV10 with spin–orbit coupling": ["0.06 (×2): filled", "0.39: empty", "0.97: empty", "1.03: empty", "1.19: empty", "1.37: empty", "1.41: empty"]}, "charge_correction_eV": 0.75, "nearest_atoms": ["Sb 1.52 0.90 -0.29", "H -1.52 -0.90 2.95", "Se -0.73 -0.45 1.78", "Se -0.62 -0.40 -1.31", "Se 2.71 -0.50 1.54", "Se 0.93 2.84 -1.87", "Se 2.87 -0.62 -1.85", "Se 0.96 2.66 1.57", "Se -2.34 -3.31 1.75", "Se -4.02 -0.40 1.76", "Mo 2.72 3.53 -0.10", "Mo 4.40 0.57 -0.11", "Mo -2.43 0.55 0.13", "Mo -0.70 -2.41 0.11", "Mo 2.74 -2.41 -0.05", "Mo -0.69 3.60 -0.04", "Se 4.35 2.50 -1.75", "Se 4.30 2.47 1.56", "Se 1.06 -3.27 1.66", "Se -2.26 2.53 1.66"], "next_states_found": [{"higher_by_eV": {"HSE06": 0.17}, "net_spin_μB": 1, "structure": "One Sb lies 0.31 Å along the normal and 0.61 Å sideways from a site of Mo, with 5 Se at 2.56 (×2), 2.62, 2.64 and 2.67 Å and 3 Mo at 2.90 (×2) and 3.50 Å. From it, that site's other neighbours are 1 Se at 3.70 Å. One H lies 1.74 Å along the normal and 0.82 Å sideways from a site of Mo, with 1 Se at 1.48 Å. The sheet bends by 0.1 Å across the cell. The Sb and the H are 2.53 Å apart."}]}, {"charge": 0, "method": "HSE06", "net_spin_μB": 0, "structure": "One Sb lies 0.24 Å along the normal and 0.61 Å sideways from a site of Mo, with 5 Se at 2.57 (×2), 2.60 (×2) and 2.67 Å and 2 Mo at 2.90 Å. From it, that site's other neighbours are 1 Se at 3.31 Å. One H lies 1.21 Å beyond the sheet's outer plane of atoms, leaning from its nearest atom, with 1 Se at 1.48 Å. The Sb and the H are 4.76 Å apart.", "Bader_charges_e": ["Sb +1.02", "H -0.08"], "one_electron_levels_in_the_gap_eV": {"HSE06": ["0.16: filled, 63% on Mo, 33% on Se", "0.34: filled, 71% on Mo, 28% on Se", "1.58: empty, 59% on Se, 30% on Mo, 10% on Sb", "1.90: empty, 75% on Mo, 23% on Se"], "r²SCAN+rVV10 with spin–orbit coupling": ["0.08 (×2): filled", "0.27 (×2): filled", "1.11 (×2): empty", "1.39 (×2): empty"]}, "nearest_atoms": ["Sb 1.53 0.89 -0.26", "H -1.53 -0.89 2.92", "Se -0.73 -0.42 1.77", "Se -0.60 -0.35 -1.29", "Se 2.88 -0.62 -1.84", "Se 0.91 2.81 -1.84", "Se 0.93 2.63 1.57", "Se 2.75 -0.51 1.57", "Se -2.34 -3.29 1.74", "Se -4.02 -0.38 1.74", "Mo 4.41 0.56 -0.10", "Mo 2.69 3.54 -0.10", "Mo -0.69 -2.38 0.11", "Mo -2.41 0.59 0.11", "Mo -0.73 3.57 -0.04", "Mo 2.72 -2.42 -0.04", "Se 4.32 2.50 -1.73", "Se 4.28 2.47 1.56", "Se 1.05 -3.26 1.67", "Se -2.30 2.54 1.67"], "next_states_found": [{"higher_by_eV": {"HSE06": 0.19}, "net_spin_μB": 0, "structure": "One Sb lies 0.28 Å along the normal and 0.62 Å sideways from a site of Mo, with 5 Se at 2.56 (×2), 2.62 (×2) and 2.65 Å and 2 Mo at 2.89 Å. From it, that site's other neighbours are 1 Se at 3.66 Å. One H lies 1.75 Å along the normal and 0.79 Å sideways from a site of Mo, with 1 Se at 1.48 Å. The Sb and the H are 2.51 Å apart."}]}, {"charge": -1, "method": "HSE06", "net_spin_μB": 1, "structure": "One Sb lies 0.16 Å along the normal and 0.46 Å sideways from a site of Mo, with 6 Se at 2.60 (×2), 2.67 (×2), 2.80 and 3.08 Å and 4 Mo at 3.01 (×2) and 3.47 (×2) Å. One H lies 1.15 Å beyond the sheet's outer plane of atoms, leaning from its nearest atom, with 1 Se at 1.48 Å. The Sb and the H are 4.54 Å apart.", "largest_moments_μB": ["Se 0.26", "Mo 0.18", "Mo 0.18", "Se 0.14", "Se 0.14", "Mo -0.12", "Mo -0.12"], "Bader_charges_e": ["Sb +0.99", "H -0.09"], "one_electron_levels_in_the_gap_eV": {"HSE06": ["0.10: up, filled, 63% on Mo, 32% on Se, 5% on Sb", "0.25: up, filled, 66% on Mo, 29% on Se", "0.42: up, filled, 69% on Mo, 30% on Se", "0.83: up, filled, 67% on Se, 21% on Mo, 11% on Sb", "0.17: down, filled, 63% on Mo, 32% on Se, 5% on Sb", "0.39: down, filled, 56% on Mo, 39% on Se, 5% on Sb", "0.47: down, filled, 69% on Mo, 29% on Se", "1.50: down, empty, 65% on Se, 25% on Mo, 10% on Sb"], "r²SCAN+rVV10 with spin–orbit coupling": ["0.02: filled", "0.09: filled", "0.19: filled", "0.27: filled", "0.36: filled", "0.45: filled", "0.73: filled", "1.06: empty"]}, "charge_correction_eV": 0.69, "nearest_atoms": ["Sb 1.48 0.85 -0.17", "H -1.48 -0.85 2.83", "Se -0.64 -0.37 1.70", "Se -0.65 -0.38 -1.51", "Se 1.02 2.82 -1.81", "Se 2.95 -0.53 -1.81", "Se 1.04 2.74 1.67", "Se 2.89 -0.47 1.67", "Se -2.26 -3.23 1.70", "Se -3.93 -0.34 1.70", "Mo 4.47 0.60 -0.05", "Mo 2.75 3.57 -0.05", "Mo -2.34 0.62 0.05", "Mo -0.63 -2.33 0.05", "Mo -0.63 3.60 -0.02", "Mo 2.81 -2.35 -0.02", "Se 4.37 2.52 -1.68", "Se 1.11 -3.19 1.65", "Se -2.21 2.56 1.65", "Se 4.35 2.51 1.59"], "next_states_found": [{"higher_by_eV": {"HSE06": 0.2}, "net_spin_μB": 1, "structure": "One Sb lies 0.25 Å along the normal and 0.46 Å sideways from a site of Mo, with 5 Se at 2.58 (×2), 2.71 (×2) and 2.74 Å and 4 Mo at 3.01 (×2) and 3.46 (×2) Å. From it, that site's other neighbours are 1 Se at 3.46 Å. One H lies 1.79 Å along the normal and 0.76 Å sideways from a site of Mo, with 1 Se at 1.49 Å. The Sb and the H are 2.41 Å apart."}]}, {"charge": -2, "method": "HSE06", "net_spin_μB": 0, "structure": "One Sb lies 0.21 Å along the normal and 0.21 Å sideways from a site of Mo, with 6 Se at 2.60 (×2), 2.79 (×3) and 2.93 Å and 4 Mo at 3.20 (×2) and 3.42 (×2) Å. One H lies 1.12 Å beyond the sheet's outer plane of atoms, leaning from its nearest atom, with 1 Se at 1.50 Å. The Sb and the H are 4.42 Å apart.", "Bader_charges_e": ["Sb +1.04", "H -0.11"], "one_electron_levels_in_the_gap_eV": {"HSE06": ["0.41 (×2): filled, 61% on Mo, 34% on Se", "0.59: filled, 64% on Mo, 34% on Se", "0.89: filled, 68% on Se, 21% on Mo, 9% on Sb"], "r²SCAN+rVV10 with spin–orbit coupling": ["0.32 (×2): filled", "0.35 (×2): filled", "0.54 (×2): filled", "0.79 (×2): filled"]}, "charge_correction_eV": 2.88, "nearest_atoms": ["Sb 1.41 0.81 -0.22", "H -1.41 -0.81 2.77", "Se -0.49 -0.28 1.71", "Se 1.18 2.87 -1.79", "Se 3.07 -0.41 -1.79", "Se -2.10 -3.13 1.67", "Se -3.76 -0.26 1.67", "Se 1.21 2.82 1.71", "Se 3.05 -0.36 1.71", "Se -0.61 -0.35 -1.73", "Mo 2.89 3.65 -0.03", "Mo 4.61 0.68 -0.03", "Mo -2.17 0.69 0.02", "Mo -0.48 -2.22 0.02", "Mo -0.47 3.67 -0.01", "Mo 2.94 -2.24 -0.01", "Se 1.24 -3.08 1.63", "Se -2.05 2.62 1.63", "Mo -3.73 -2.15 0.01", "Se 4.50 2.60 -1.66"], "next_states_found": [{"higher_by_eV": {"HSE06": 0.13}, "net_spin_μB": 0, "structure": "One Sb lies 0.33 Å along the normal and 0.06 Å sideways from a site of Mo, with 5 Se at 2.60 (×2), 2.65 and 2.88 (×2) Å and 6 Mo at 3.34 (×2), 3.41 (×2) and 3.46 (×2) Å. From it, that site's other neighbours are 1 Se at 3.14 Å. One H lies 1.99 Å along the normal and 0.68 Å sideways from a site of Mo, with 1 Se at 1.52 Å. The Sb and the H are 2.44 Å apart."}]}], "lowest_neutral_shapes_of_the_search": [{"method": "r²SCAN+rVV10, roughly, in the small cell", "above_the_lowest_eV": 0.0, "net_spin_μB": 0, "structure": "One Sb lies 0.24 Å along the normal and 0.61 Å sideways from a site of Mo, with 5 Se at 2.57 (×2), 2.60 (×2) and 2.70 Å and 4 Mo at 2.91 (×2) and 3.51 (×2) Å. From it, that site's other neighbours are 1 Se at 3.33 Å. One H lies 1.22 Å beyond the sheet's outer plane of atoms, leaning from its nearest atom, with 1 Se at 1.48 Å. The Sb and the H are 4.79 Å apart."}, {"method": "r²SCAN+rVV10, roughly, in the small cell", "above_the_lowest_eV": 0.16, "net_spin_μB": 0, "structure": "One Sb lies 0.28 Å along the normal and 0.62 Å sideways from a site of Mo, with 5 Se at 2.57 (×2), 2.63 (×2) and 2.68 Å and 3 Mo at 2.90 (×2) and 3.51 Å. From it, that site's other neighbours are 1 Se at 3.67 Å. One H lies 1.72 Å along the normal and 0.81 Å sideways from a site of Mo, with 1 Se at 1.48 Å. The Sb and the H are 2.49 Å apart."}, {"method": "r²SCAN+rVV10, roughly, in the small cell", "above_the_lowest_eV": 0.48, "net_spin_μB": 0, "structure": "One Sb lies 0.29 Å along the normal and 0.17 Å sideways from a site of Mo, with 6 Se at 2.55, 2.61, 2.65, 2.79, 2.82 and 3.10 Å and 4 Mo at 3.20, 3.33 (×2) and 3.50 Å. One H lies 2.14 Å along the normal and 0.82 Å sideways from a site of Mo, with 1 Se at 1.48 Å. The Sb and the H are 2.54 Å apart."}], "run_times": ["r²SCAN+rVV10 single point in our DFT code (48 atoms): 16 s on 4 vCPUs (AMD EPYC).", "r²SCAN+rVV10 rough relaxations of the search, up to eight in turn, in our DFT code, 16 runs (49 atoms): 169 to 1,525 s each on 4 vCPUs (AMD EPYC 9755).", "relaxations with a learned potential, and not DFT (49 atoms): 11 s on one shared H100.", "r²SCAN+rVV10 single point in our DFT code, 7 runs (108 to 109 atoms): 47 to 249 s each on 16 vCPUs (AMD EPYC, AMD EPYC 9755).", "r²SCAN+rVV10 relaxation in our DFT code, 14 runs (109 atoms): 173 to 646 s each on 16 vCPUs (AMD EPYC 9755, Intel Xeon 6975P-C).", "HSE06 single point in our DFT code (108 atoms): 20 s on one H200.", "HSE06 relaxation in our DFT code, 14 runs (109 atoms): 16 to 102 s each on one H100.", "r²SCAN+rVV10 search for a lower electronic state in our DFT code, 7 runs (109 atoms): 556 to 2,398 s each on 16 vCPUs (AMD EPYC 9755).", "HSE06 search for a lower electronic state in our DFT code, 6 runs (109 atoms): 62 to 161 s each on one H100.", "screened hybrid single point in our DFT code (108 atoms): 43 s on one H200.", "screened hybrid single point with a search for a lower electronic state in our DFT code, 5 runs (109 atoms): 60 to 177 s each on one H100.", "rev-vdW-DF2 single point in our DFT code (108 atoms): 37 s on 16 vCPUs (AMD EPYC).", "rev-vdW-DF2 relaxation with a search for a lower electronic state in our DFT code, 5 runs (109 atoms): 165 to 1,693 s each on 16 vCPUs (AMD EPYC 9755).", "r²SCAN+rVV10 spin–orbit single point in our DFT code (108 atoms): 20 s on one H200.", "r²SCAN+rVV10 spin–orbit single point with a search for a lower electronic state in our DFT code, 5 runs (109 atoms): 24 to 108 s each on one H100."]}